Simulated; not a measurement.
{"formula": "C24H14O4", "space_group": "P-1", "property": "Bader charges", "method": {"name": "r²SCAN+rVV10, with Bader's analysis of the density", "program": "our DFT code", "known_error": "In our tests on over 100 crystals, our DFT code's and VASP's mean charges of an element differed by 0.01 e in the median, and by about 0.3 e at most, in perchlorates, where our DFT code's match a calculation with all the electrons."}, "notes": ["Sites are numbered by element in the order of the structure's list, and are given only where an element's atoms differ by 0.05 e or more.", "A Bader charge is not an oxidation state: in a salt it's usually smaller, and in an alloy it also counts how the atoms share the space.", "Our own script averages the atoms' charges, and gives any maximum of the density on a bond between two like atoms of a non-metal or metalloid to those atoms.", "The remaining notes are on the crystal's structure and ground state.", "In a crystal of molecules, the gap in r²SCAN+rVV10 was typically 35 to 45% narrower than by G₀W₀ in our tests."], "structure": {"cell": {"a": 7.331, "b": 7.802, "c": 8.336, "alpha": 82.92, "beta": 76.87, "gamma": 59.92}, "sites": [["C", "2i", 0.0502, 0.3172, 0.446], ["C", "2i", 0.1398, 0.515, 0.5815], ["C", "2i", 0.1881, 0.3322, 0.5264], ["C", "2i", 0.2144, 0.6417, 0.1239], ["C", "2i", 0.224, 0.7971, 0.1798], ["C", "2i", 0.2401, 0.477, 0.8634], ["C", "2i", 0.2399, 0.6267, 0.9551], ["C", "2i", 0.2619, 0.9318, 0.0696], ["C", "2i", 0.2729, 0.7638, 0.8458], ["C", "2i", 0.2842, 0.5248, 0.678], ["C", "2i", 0.2862, 0.9174, 0.9009], ["C", "2i", 0.2839, 0.7208, 0.6762], ["H", "2i", 0.0914, 0.1725, 0.407], ["H", "2i", 0.1861, 0.5366, 0.2086], ["H", "2i", 0.2021, 0.8148, 0.311], ["H", "2i", 0.2702, 0.0512, 0.1158], ["H", "2i", 0.335, 0.2002, 0.5463], ["H", "2i", 0.3096, 0.0249, 0.8167], ["H", "2i", 0.451, 0.4111, 0.6315], ["O", "2i", 0.2171, 0.3371, 0.9199], ["O", "2i", 0.2913, 0.8236, 0.555]], "relaxed_in": "r²SCAN+rVV10", "starting_structure": "a measured one from the Crystallography Open Database"}, "values": {"mean_charges_e": {"C": 0.15, "H": 0.09, "O": -1.19}, "charges_of_unlike_sites_e": {"C1": -0.04, "C2": -0.02, "C3": -0.03, "C4": -0.01, "C5": -0.04, "C6": 1.07, "C7": -0.04, "C8": -0.02, "C9": -0.06, "C10": -0.07, "C11": 0.0, "C12": 1.03}, "mean_basin_volumes_Å3": {"C": 9.8, "H": 6.2, "O": 18.0}}, "ground_state": {"method": "r²SCAN+rVV10", "program": "our DFT code", "energy_above_hull_meV_per_atom": 229, "magnetic_order": "none"}, "notes_on_the_results": {"notes": ["The remaining notes are on the crystal's structure and ground state.", "Its volume ends 7% smaller than in the measured structure from which it began. The calculation leaves out thermal and zero-point expansion."]}, "run_times": {"this_property": ["Our DFT code, r²SCAN+rVV10 single point with Bader charges (42 atoms, 120 k-points): 41 s on 16 vCPUs (Intel Xeon)."]}}